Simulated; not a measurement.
{"material": "amorphous Hf₀.₅In₀.₅O₁.₅N₀.₁₇ on GaN", "family": "amorphous insulators on GaN and silicon carbide", "design": {"channel": "GaN", "host": "Hf", "guest": "In", "share": 0.5, "nitrogen": 0.1}, "what": "one cell of amorphous Hf₀.₅In₀.₅O₁.₅N₀.₁₇", "formula": "Hf21In21N7O63", "method": "Quenched from the melt with the learned potential PET-MAD, which also gave the vibrations, and relaxed with its cell in r²SCAN (our DFT code). The gap with vibrations is from one snapshot, so its difference from the gap at rest is noisy. A gap is at Γ. It passes over one filled level for every 20 anions, and up to as many empty ones that are spread over fewer than ten atoms. The optical permittivity is from r²SCAN in VASP.", "check_against_measurements": {"summary": "Barriers for holes were compared with 18 photoemission values from three groups, mostly of simple oxides on GaN. A change of insulator within one group's values was 0.63 eV off, against 1.03 eV for predicting no change, but among the metal oxides alone it was hardly better than predicting no change. Barriers for electrons failed the same check (1.6 eV off, no better than no change), and oxynitrides, the interface's own dipole and the other properties are unchecked.", "properties": {"barrier for holes": {"bar": "missed, with an error in a change of 0.63 eV, where 0.5 was allowed and predicting no change gives 1.03", "least_change_taken_as_resolved": "0.65 eV"}}, "failed": {"barrier for electrons": "an error in a change of 1.63 eV, against a bar of 0.50 and 1.60 for predicting no change"}}, "known_limit": "Against 12 measured cases on GaN and SiC, ten of this method's conduction edges were within about 0.8 eV, as often high as low. MgO's was about 3 eV too low, and that of an oxide of Al and Ti 1.5 eV too high. So a change in the barrier for electrons between insulators was no better than predicting none.", "caveats": ["By our own rule, a cell is partly crystallised if its cations' strongest Bragg peak is over half a perfect crystal's. Glassy ones have 0.15 to 0.4 of it, and some lie between.", "The hybrid's gaps of these glasses can miss those of real films by about 2 eV either way. Silica's is 9.9 eV against a measured 8.9 (Afanas'ev and Stesmans, 2000), and MgO's barriers on GaN are 2.3 eV for holes and 0.1 for electrons, against a measured 1.2 and 2.8 (Supardan and colleagues, 2019)."], "quench_ps": 14.7, "partly_crystallised": false, "density_g_cm3": 8.194, "optical_permittivity_zz": 4.547, "gap_ev": {"r2scan": 2.288, "hse06": 3.172, "dielectric_dependent_pbe0": 3.646, "dielectric_dependent_pbe0_with_vibrations": 3.62}, "cations": {"Hf": {"anions_around": 6.429, "median_bond_angstrom": 2.122}, "In": {"anions_around": 5.429, "median_bond_angstrom": 2.164}}, "largest_force_left_ev_angstrom": 0.039, "structure_from_learned_potential": {"lattice_angstrom": [[11.351, 0.0, 0.0], [0.0, 11.351, 0.0], [0.0, 0.0, 11.351]], "sites_fractional": [["O", 0.0049, 0.9373, 0.6275], ["Hf", 0.2329, 0.8941, 0.8293], ["Hf", 0.7579, 0.4, 0.1749], ["Hf", 0.1372, 0.986, 0.5186], ["In", 0.6663, 0.1317, 0.2904], ["O", 0.6167, 0.32, 0.0906], ["O", 0.9503, 0.2936, 0.685], ["O", 0.3741, 0.4096, 0.1787], ["In", 0.6151, 0.6269, 0.7419], ["N", 0.1365, 0.0564, 0.7982], ["O", 0.0815, 0.4167, 0.5155], ["In", 0.885, 0.2395, 0.5164], ["Hf", 0.4711, 0.6241, 0.5059], ["O", 0.0198, 0.6504, 0.6555], ["O", 0.0474, 0.0652, 0.0945], ["O", 0.8902, 0.185, 0.8748], ["O", 0.318, 0.7058, 0.1247], ["O", 0.4209, 0.4111, 0.946], ["O", 0.7221, 0.2415, 0.4328], ["Hf", 0.3037, 0.1496, 0.733], ["In", 0.3779, 0.1002, 0.3833], ["In", 0.013, 0.4543, 0.0178], ["Hf", 0.3415, 0.5475, 0.8588], ["Hf", 0.4226, 0.9042, 0.605], ["O", 0.0693, 0.8432, 0.146], ["O", 0.7958, 0.112, 0.6413], ["In", 0.0639, 0.4578, 0.6882], ["O", 0.2102, 0.5162, 0.9925], ["O", 0.9906, 0.2732, 0.3643], ["Hf", 0.2858, 0.3286, 0.0442], ["O", 0.0349, 0.6365, 0.4311], ["In", 0.2763, 0.5566, 0.234], ["O", 0.2296, 0.2703, 0.6261], ["O", 0.3033, 0.5576, 0.5377], ["O", 0.6529, 0.2924, 0.8645], ["O", 0.3406, 0.3073, 0.4398], ["In", 0.9908, 0.223, 0.1901], ["N", 0.1862, 0.1021, 0.3645], ["In", 0.9533, 0.9191, 0.006], ["O", 0.1112, 0.8597, 0.3985], ["In", 0.1008, 0.1652, 0.9404], ["O", 0.5488, 0.787, 0.1692], ["Hf", 0.1638, 0.2678, 0.4489], ["In", 0.1706, 0.9894, 0.2174], ["O", 0.5978, 0.9754, 0.6591], ["O", 0.4342, 0.5814, 0.3263], ["O", 0.6527, 0.0846, 0.8612], ["N", 0.5, 0.9662, 0.4436], ["In", 0.9305, 0.7972, 0.7191], ["Hf", 0.6861, 0.413, 0.5025], ["O", 0.7587, 0.7372, 0.812], ["O", 0.504, 0.7453, 0.6464], ["O", 0.856, 0.4621, 0.4543], ["O", 0.3362, 0.9204, 0.9849], ["O", 0.8293, 0.6903, 0.3175], ["Hf", 0.441, 0.7705, 0.0074], ["In", 0.4433, 0.8292, 0.3199], ["O", 0.5896, 0.8635, 0.9631], ["O", 0.8797, 0.9441, 0.8229], ["O", 0.724, 0.9535, 0.2996], ["O", 0.9624, 0.4666, 0.8369], ["O", 0.8086, 0.0229, 0.0469], ["N", 0.5995, 0.0769, 0.1089], ["O", 0.3802, 0.9858, 0.7654], ["In", 0.1453, 0.698, 0.0389], ["O", 0.5917, 0.7299, 0.4052], ["O", 0.3018, 0.0462, 0.5652], ["Hf", 0.0201, 0.4731, 0.3507], ["In", 0.6742, 0.8969, 0.4793], ["Hf", 0.5938, 0.4413, 0.9636], ["N", 0.5092, 0.4401, 0.5022], ["O", 0.1016, 0.605, 0.2135], ["O", 0.2383, 0.472, 0.7407], ["O", 0.8098, 0.7968, 0.0602], ["O", 0.9282, 0.4356, 0.1999], ["O", 0.6476, 0.4465, 0.3129], ["Hf", 0.6318, 0.1714, 0.7106], ["In", 0.424, 0.0559, 0.0785], ["Hf", 0.9567, 0.0893, 0.7208], ["In", 0.6552, 0.6451, 0.2532], ["O", 0.0833, 0.8225, 0.9065], ["O", 0.5112, 0.6232, 0.9243], ["O", 0.7199, 0.5144, 0.8506], ["O", 0.281, 0.2358, 0.8856], ["N", 0.6941, 0.5555, 0.0916], ["O", 0.2949, 0.1705, 0.1153], ["O", 0.1732, 0.3995, 0.3102], ["O", 0.3073, 0.7242, 0.877], ["O", 0.9659, 0.6279, 0.0094], ["O", 0.462, 0.2315, 0.6829], ["Hf", 0.3645, 0.3981, 0.6114], ["Hf", 0.7232, 0.1786, 0.0047], ["Hf", 0.8289, 0.3515, 0.8123], ["In", 0.6879, 0.9131, 0.8121], ["O", 0.2294, 0.8438, 0.6523], ["O", 0.4623, 0.5114, 0.7227], ["O", 0.8232, 0.3635, 0.0008], ["O", 0.6867, 0.5801, 0.5763], ["N", 0.0987, 0.3026, 0.0605], ["O", 0.3531, 0.9623, 0.2305], ["Hf", 0.7988, 0.6456, 0.9718], ["Hf", 0.6836, 0.9159, 0.121], ["O", 0.8051, 0.809, 0.5706], ["O", 0.3502, 0.7719, 0.4709], ["Hf", 0.4666, 0.3846, 0.33], ["In", 0.1775, 0.6986, 0.54], ["In", 0.0004, 0.7518, 0.2877], ["In", 0.8506, 0.6463, 0.5016], ["O", 0.7173, 0.3313, 0.6582], ["O", 0.5049, 0.2131, 0.3096], ["O", 0.8028, 0.217, 0.1836], ["O", 0.0433, 0.1374, 0.5519]]}, "structure_after_r2scan": {"lattice_angstrom": [[11.103, -0.052, -0.072], [-0.052, 11.584, -0.17], [-0.072, -0.17, 11.451]], "sites_fractional": [["O", 0.0203, 0.9348, 0.6303], ["Hf", 0.2299, 0.8921, 0.8304], ["Hf", 0.7532, 0.4004, 0.1701], ["Hf", 0.1218, 0.9947, 0.5014], ["In", 0.6689, 0.14, 0.2847], ["O", 0.6148, 0.3206, 0.0776], ["O", 0.9562, 0.2905, 0.6855], ["O", 0.3716, 0.3947, 0.1839], ["In", 0.6174, 0.6259, 0.7412], ["N", 0.1353, 0.0564, 0.8057], ["O", 0.0934, 0.4315, 0.5178], ["In", 0.8812, 0.2367, 0.5193], ["Hf", 0.4795, 0.6232, 0.4985], ["O", 0.0084, 0.6485, 0.6541], ["O", 0.0403, 0.0666, 0.1044], ["O", 0.8724, 0.1846, 0.8641], ["O", 0.3258, 0.7109, 0.1425], ["O", 0.4215, 0.4232, 0.961], ["O", 0.7219, 0.2482, 0.4284], ["Hf", 0.3014, 0.1462, 0.7304], ["In", 0.3814, 0.089, 0.3865], ["In", 0.0125, 0.4547, 0.0245], ["Hf", 0.3429, 0.5472, 0.8671], ["Hf", 0.418, 0.8941, 0.6094], ["O", 0.0725, 0.8399, 0.1306], ["O", 0.793, 0.1077, 0.6306], ["In", 0.064, 0.4549, 0.6896], ["O", 0.2162, 0.5131, 0.0051], ["O", 0.9885, 0.2809, 0.3704], ["Hf", 0.2899, 0.3279, 0.0407], ["O", 0.0494, 0.6507, 0.4271], ["In", 0.2754, 0.5495, 0.2221], ["O", 0.2302, 0.2674, 0.6267], ["O", 0.3192, 0.5572, 0.5584], ["O", 0.6527, 0.2934, 0.855], ["O", 0.3409, 0.318, 0.4479], ["In", 0.996, 0.2337, 0.1944], ["N", 0.1914, 0.1151, 0.3625], ["In", 0.9522, 0.9215, 0.0019], ["O", 0.0816, 0.8917, 0.3643], ["In", 0.1237, 0.152, 0.9592], ["O", 0.5541, 0.7905, 0.1695], ["Hf", 0.1652, 0.2756, 0.4507], ["In", 0.1626, 0.9898, 0.2208], ["O", 0.5937, 0.97, 0.6592], ["O", 0.4294, 0.5687, 0.3283], ["O", 0.6365, 0.0867, 0.8596], ["N", 0.4913, 0.953, 0.446], ["In", 0.9343, 0.8027, 0.7235], ["Hf", 0.6936, 0.4167, 0.5026], ["O", 0.7574, 0.7427, 0.8171], ["O", 0.5029, 0.7384, 0.6465], ["O", 0.8635, 0.4737, 0.4599], ["O", 0.333, 0.9149, 0.9841], ["O", 0.8338, 0.6846, 0.3177], ["Hf", 0.4414, 0.7719, 0.0147], ["In", 0.4292, 0.8204, 0.3136], ["O", 0.5858, 0.8695, 0.9673], ["O", 0.8726, 0.9529, 0.8141], ["O", 0.7239, 0.9636, 0.3013], ["O", 0.974, 0.4584, 0.8417], ["O", 0.8044, 0.0224, 0.0359], ["N", 0.6005, 0.081, 0.1106], ["O", 0.3762, 0.9854, 0.7664], ["In", 0.1466, 0.699, 0.0339], ["O", 0.5906, 0.7307, 0.3977], ["O", 0.2863, 0.0264, 0.5686], ["Hf", 0.021, 0.4829, 0.3549], ["In", 0.6738, 0.9003, 0.4767], ["Hf", 0.5978, 0.4396, 0.9515], ["N", 0.5147, 0.4441, 0.508], ["O", 0.0983, 0.6045, 0.2071], ["O", 0.242, 0.4705, 0.7462], ["O", 0.8116, 0.8005, 0.0668], ["O", 0.928, 0.4346, 0.2037], ["O", 0.6488, 0.4412, 0.3128], ["Hf", 0.633, 0.1689, 0.7087], ["In", 0.4228, 0.0519, 0.0781], ["Hf", 0.9548, 0.0887, 0.723], ["In", 0.6584, 0.6473, 0.2484], ["O", 0.0664, 0.8229, 0.8886], ["O", 0.5106, 0.6349, 0.9221], ["O", 0.7281, 0.5186, 0.8485], ["O", 0.296, 0.2409, 0.8775], ["N", 0.6946, 0.5548, 0.0884], ["O", 0.2836, 0.1611, 0.0906], ["O", 0.1718, 0.4052, 0.312], ["O", 0.2881, 0.7157, 0.9002], ["O", 0.966, 0.6266, 0.0051], ["O", 0.4642, 0.2209, 0.6718], ["Hf", 0.3731, 0.3972, 0.6201], ["Hf", 0.7224, 0.179, 0.9966], ["Hf", 0.8331, 0.3512, 0.8109], ["In", 0.6798, 0.9158, 0.815], ["O", 0.2484, 0.8127, 0.6739], ["O", 0.479, 0.4885, 0.7499], ["O", 0.8237, 0.3646, 0.9972], ["O", 0.6876, 0.5869, 0.5737], ["N", 0.1001, 0.3038, 0.0593], ["O", 0.3503, 0.9632, 0.2279], ["Hf", 0.7967, 0.6522, 0.9727], ["Hf", 0.6842, 0.922, 0.1236], ["O", 0.8076, 0.8156, 0.5689], ["O", 0.3409, 0.7638, 0.4672], ["Hf", 0.4645, 0.381, 0.3362], ["In", 0.1837, 0.6806, 0.557], ["In", 0.0013, 0.7507, 0.275], ["In", 0.8576, 0.655, 0.5048], ["O", 0.7241, 0.3301, 0.6526], ["O", 0.4994, 0.21, 0.3152], ["O", 0.8038, 0.2221, 0.1768], ["O", 0.0352, 0.136, 0.5488]]}, "run_times": ["r²SCAN and HSE06 on the channel's crystal in our DFT code (4 atoms): 11 s on 16 vCPUs (Intel Xeon).", "melt, quench and vibrations of the glass with PET-MAD, 6 runs (112 atoms): 1,562 to 2,369 s each on 4 vCPUs (AMD EPYC, Intel Xeon).", "r²SCAN relaxation of the glass in our DFT code, 6 runs (112 atoms): 341 to 787 s each on 16 vCPUs (Intel Xeon).", "levels of the glass in our DFT code, once with HSE06 and twice with dielectric-dependent PBE0, 6 runs (112 atoms): 690 to 1,390 s each on 16 vCPUs (Intel Xeon).", "melt and quench of the insulator on the channel with PET-MAD, 10 runs (294 atoms): 1,203 to 3,436 s each on 16 vCPUs (AMD EPYC).", "r²SCAN relaxation of the stack in our DFT code, 10 runs (384 atoms): 500 to 1,212 s each on 16 vCPUs (Intel Xeon)."]}